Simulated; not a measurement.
{"material": "amorphous Hf₄₉Al₂₉Zr₂₂ oxynitride with 13% N", "family": "amorphous high-κ oxides", "design": {"base": "Hf", "second": "Zr", "second_percent": 22, "third": "Al", "third_percent": 29, "fourth": null, "fourth_percent": 0, "nitrogen": 13}, "nominal_atomic_percent": {"Al": 10.58, "Hf": 17.87, "N": 8.26, "O": 55.27, "Zr": 8.02}, "method": "One cell of this glass, which learned potentials quenched from the melt and DFT then relaxed. One cell's values scatter about the glass's. Springs kept the hot anions from pairing. So fast a quench leaves more disorder than a real glass has, and the composition may really crystallise or unmix. VASP then calculated the cells in r²SCAN+rVV10 at one k-point, without spin. A cell counts as relaxed if no force is over 0.15 eV/Å. A learned potential proposes how the ions follow a strain or a field, and directions in which it slides are pinned. That can leave one cell's modulus a fifth too high. The moduli are Voigt's averages, an upper bound. Neighbours are counted within 1.32 times the cation's usual distance to its three nearest anions, and their means are over the cations. The mean bond length averages each kind of bond's median. The formation energy is from the elements' crystals and molecules, whose runs had their own cutoff and k-meshes, with no correction. The electrons' responses are plain r²SCAN's. The spectrum is of independent electrons on a finer mesh, with the empty bands raised by HSE06's shift. Tauc's line is fitted where α is 30,000 to 200,000 per cm, and no gap is given where it ends well below the cells' lowest transitions. The index is at 633 nm, from ε∞ in a finite field, with that spectrum's dispersion.", "check_against_measurements": {"summary": "Against measurements on dense films and bulk glasses of oxides and oxynitrides, this method's mean error, and its root-mean-square error in a change, were: density 1% low and 5% (45 cases); Young's modulus 18% low and 21% (29 cases); index 1% high and 3% (34 cases); dielectric constant κ 3% low and 37% (76 cases); Tauc gap 13% low and 23% (31 cases, and 1 with no value). Over amorphous materials of all sorts, they were 1% high and 2% for 50 bond lengths, and 1% high and 13% for 53 coordination numbers. No formation energy or thermal conductivity was compared.", "properties": {"density": {"bar": "met", "least_change_taken_as_resolved": "12%"}, "Young's modulus": {"bar": "missed, with an error in a change of 21% (23% among films), against a bar of 11% and 64% for predicting no change", "least_change_taken_as_resolved": "26%"}, "refractive index": {"bar": "missed, with an error in a change of 4.1% among films, against a bar of 3.5% and 19% for predicting no change", "least_change_taken_as_resolved": "7%"}, "dielectric constant κ": {"bar": "missed, with an error in a change of 37% (45% among films), against a bar of 15% and 90% for predicting no change", "least_change_taken_as_resolved": "57%"}, "Tauc gap": {"bar": "missed, with an error in a change of 23%, against a bar of 9% and 39% for predicting no change", "least_change_taken_as_resolved": "26%"}, "mean bond length": {"bar": "missed, with an error in a change of 2.7% among films, against a bar of 2% and 22% for predicting no change", "least_change_taken_as_resolved": "4%"}, "mean coordination number": {"bar": "missed, with an error in a change of 13% (15% among films), against a bar of 10% and 69% for predicting no change", "least_change_taken_as_resolved": "17%"}}}, "atoms_in_the_cell": {"Al": 10, "Hf": 18, "N": 8, "O": 55, "Zr": 8}, "density_g_per_cm3": 7.159, "youngs_modulus_gpa": 127.932, "mean_coordination": 5.694, "mean_bond_length_angstrom": 2.047, "formation_energy_ev_per_atom": -3.288, "static_dielectric_constant": 18.639, "refractive_index": 2.107, "tauc_gap_ev": 4.31, "bulk_modulus_gpa": 125.528, "shear_modulus_gpa": 48.09, "electronic_dielectric_constant": 4.279, "hse06_gap_between_levels_at_gamma_ev": 4.315, "failures": [], "structure_from_the_learned_potential": {"cubic_cell_side_angstrom": 10.665, "positions_angstrom": {"Al": [[7.584, 7.738, 0.048], [2.607, 9.637, 9.226], [9.485, 2.721, 3.593], [10.482, 5.169, 9.092], [8.917, 1.216, 6.958], [1.178, 7.473, 0.075], [6.465, 4.81, 10.144], [4.768, 6.287, 7.072], [3.961, 2.153, 9.91], [0.828, 9.929, 6.343]], "Hf": [[8.606, 0.022, 4.011], [3.813, 0.371, 6.699], [4.725, 7.563, 0.867], [6.974, 9.032, 6.582], [1.251, 0.838, 3.84], [3.253, 5.085, 9.884], [7.879, 5.759, 6.831], [0.927, 5.304, 3.703], [8.684, 2.305, 9.794], [3.811, 6.715, 4.029], [0.428, 8.489, 3.036], [6.8, 4.331, 3.932], [5.816, 3.126, 7.474], [0.119, 3.481, 6.293], [3.083, 3.631, 5.467], [0.889, 2.884, 0.984], [9.541, 10.202, 0.856], [3.257, 0.086, 1.441]], "N": [[4.356, 8.267, 2.766], [10.075, 2.362, 7.995], [1.487, 5.081, 5.893], [8.899, 8.895, 10.15], [4.958, 1.076, 0.386], [2.307, 3.128, 10.08], [10.092, 6.614, 2.715], [9.146, 9.195, 2.615]], "O": [[1.747, 7.169, 3.9], [6.898, 10.072, 8.23], [4.468, 4.597, 6.668], [0.641, 8.849, 1.035], [3.72, 6.442, 8.448], [9.774, 1.808, 5.375], [4.439, 0.6, 2.994], [3.629, 7.152, 5.985], [1.953, 2.666, 7.047], [7.521, 2.012, 8.069], [6.02, 8.324, 10.099], [9.692, 3.311, 1.912], [8.005, 0.855, 0.406], [5.064, 5.658, 0.248], [1.876, 10.61, 7.797], [4.826, 3.687, 9.4], [3.683, 9.175, 0.083], [0.74, 8.188, 6.73], [5.567, 3.355, 2.712], [10.015, 10.372, 7.446], [10.645, 9.886, 4.702], [4.528, 2.145, 5.928], [2.245, 0.066, 5.451], [1.505, 5.391, 8.718], [7.038, 3.956, 5.987], [9.992, 4.196, 4.471], [7.783, 2.364, 3.59], [7.798, 5.28, 2.47], [2.468, 0.532, 10.131], [10.523, 1.288, 10.515], [3.061, 4.85, 3.791], [4.599, 1.403, 8.364], [2.021, 1.654, 2.034], [7.275, 8.817, 4.5], [2.715, 6.666, 0.474], [1.506, 2.745, 4.474], [1.969, 9.919, 2.843], [5.586, 5.911, 4.119], [9.72, 5.126, 7.5], [1.366, 8.356, 9.206], [4.094, 9.554, 8.216], [6.246, 7.111, 6.877], [7.856, 5.995, 10.488], [6.81, 7.712, 1.682], [6.726, 4.847, 8.348], [7.911, 0.127, 5.927], [6.946, 0.108, 2.801], [1.108, 4.697, 1.754], [9.997, 3.922, 10.206], [7.219, 3.325, 0.153], [10.091, 1.076, 2.903], [8.574, 7.781, 7.289], [8.113, 6.131, 4.935], [10.444, 6.475, 10.298], [5.143, 9.842, 5.738]], "Zr": [[9.405, 5.236, 1.241], [8.091, 7.288, 3.254], [9.94, 8.631, 8.435], [6.375, 1.851, 1.766], [1.214, 1.733, 8.74], [1.933, 6.625, 7.099], [5.449, 9.719, 3.697], [5.488, 10.233, 9.545]]}}, "structure_relaxed_by_dft": {"cubic_cell_side_angstrom": 10.648, "positions_angstrom": {"Al": [[7.557, 7.73, 0.039], [2.622, 9.613, 9.211], [9.466, 2.724, 3.572], [10.472, 5.149, 9.067], [8.909, 1.213, 6.959], [1.167, 7.464, 0.074], [6.44, 4.803, 10.129], [4.76, 6.279, 7.072], [3.947, 2.14, 9.891], [0.826, 9.903, 6.336]], "Hf": [[8.603, 0.025, 4.032], [3.805, 0.366, 6.685], [4.702, 7.547, 0.858], [6.959, 9.014, 6.577], [1.238, 0.847, 3.835], [3.242, 5.067, 9.888], [7.867, 5.754, 6.825], [0.931, 5.294, 3.681], [8.658, 2.302, 9.788], [3.803, 6.72, 4.033], [0.433, 8.478, 3.038], [6.792, 4.325, 3.938], [5.797, 3.121, 7.468], [0.12, 3.476, 6.269], [3.095, 3.619, 5.434], [0.885, 2.863, 0.965], [9.519, 10.196, 0.875], [3.244, 0.076, 1.442]], "N": [[4.335, 8.27, 2.757], [10.055, 2.373, 7.973], [1.497, 5.059, 5.866], [8.877, 8.886, 10.15], [4.95, 1.074, 0.387], [2.299, 3.108, 10.051], [10.075, 6.601, 2.692], [9.134, 9.178, 2.629]], "O": [[1.74, 7.158, 3.905], [6.926, 10.054, 8.232], [4.462, 4.595, 6.64], [0.641, 8.844, 1.036], [3.719, 6.414, 8.45], [9.762, 1.787, 5.347], [4.444, 0.611, 2.982], [3.623, 7.146, 5.988], [1.956, 2.638, 7.014], [7.506, 2.013, 8.065], [5.994, 8.299, 10.07], [9.663, 3.293, 1.887], [7.967, 0.846, 0.405], [5.052, 5.638, 0.263], [1.89, 10.572, 7.775], [4.819, 3.676, 9.387], [3.673, 9.162, 0.081], [0.74, 8.165, 6.713], [5.537, 3.361, 2.729], [10.01, 10.363, 7.453], [10.621, 9.873, 4.704], [4.534, 2.137, 5.914], [2.235, 0.071, 5.437], [1.509, 5.36, 8.705], [7.036, 3.952, 5.988], [9.978, 4.189, 4.45], [7.765, 2.388, 3.597], [7.781, 5.266, 2.462], [2.461, 0.525, 10.114], [10.492, 1.283, 10.489], [3.064, 4.851, 3.77], [4.592, 1.406, 8.343], [2.016, 1.641, 2.031], [7.277, 8.813, 4.509], [2.701, 6.661, 0.478], [1.498, 2.759, 4.443], [1.962, 9.902, 2.852], [5.59, 5.926, 4.119], [9.717, 5.122, 7.475], [1.373, 8.346, 9.193], [4.107, 9.543, 8.199], [6.235, 7.098, 6.858], [7.835, 5.989, 10.467], [6.795, 7.713, 1.676], [6.702, 4.85, 8.335], [7.9, 0.129, 5.941], [6.951, 0.122, 2.807], [1.106, 4.677, 1.735], [9.981, 3.913, 10.185], [7.207, 3.332, 0.164], [10.065, 1.071, 2.884], [8.563, 7.767, 7.283], [8.107, 6.122, 4.927], [10.419, 6.477, 10.249], [5.142, 9.828, 5.731]], "Zr": [[9.372, 5.221, 1.22], [8.061, 7.268, 3.246], [9.918, 8.606, 8.449], [6.349, 1.849, 1.784], [1.211, 1.706, 8.702], [1.928, 6.602, 7.088], [5.452, 9.709, 3.687], [5.506, 10.226, 9.529]]}}, "run_times": ["melt and quench on the learned potential PET-MAD-S 1.6 (with VASP's single points, to correct its pressure), 6 runs (96 to 104 atoms): 4,281 to 10,910 s each on 4 vCPUs (AMD EPYC).", "r²SCAN+rVV10 relaxation in VASP, 6 runs (96 to 104 atoms): 202 to 888 s each on 16 vCPUs (AMD EPYC, Intel Xeon).", "r²SCAN response to a field in VASP, 4 runs (96 to 101 atoms): 774 to 2,127 s each on 16 vCPUs (AMD EPYC).", "r²SCAN+rVV10 force constants in VASP, 4 runs (96 to 101 atoms): 532 to 786 s each on 16 vCPUs (AMD EPYC).", "r²SCAN+rVV10 elastic constants in VASP, 6 runs (96 to 104 atoms): 1,009 to 2,522 s each on 16 vCPUs (AMD EPYC).", "HSE06 levels in VASP, 4 runs (96 to 101 atoms): 246 to 270 s each on 16 vCPUs (AMD EPYC).", "r²SCAN optical spectrum in VASP, 4 runs (96 to 101 atoms): 527 to 759 s each on 16 vCPUs (AMD EPYC, Intel Xeon)."]}